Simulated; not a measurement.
{"formula": "Cu2PdSe3", "space_group": "C2/m", "property": "Bader charges", "method": {"name": "r²SCAN, with Bader's analysis of the density", "program": "our DFT code", "known_error": "In our tests on over 100 crystals, our DFT code's and VASP's mean charges of an element differed by 0.01 e in the median, and by about 0.3 e at most, in perchlorates, where our DFT code's match a calculation with all the electrons."}, "notes": ["Sites are numbered by element in the order of the structure's list, and are given only where an element's atoms differ by 0.05 e or more.", "A Bader charge is not an oxidation state: in a salt it's usually smaller, and in an alloy it also counts how the atoms share the space.", "Our own script averages the atoms' charges, and gives any maximum of the density on a bond between two like atoms of a non-metal or metalloid to those atoms.", "Electrons between the atoms, as in an electride, count as an atom's unless the density has a maximum there."], "values": {"mean_charges_e": {"Cu": 0.43, "Pd": 0.26, "Se": -0.38}, "charges_of_unlike_sites_e": {"Cu1": 0.46, "Cu2": 0.41, "Se1": -0.3, "Se2": -0.39, "Se3": -0.44}, "mean_basin_volumes_Å3": {"Cu": 13.1, "Pd": 16.1, "Se": 24.5}}, "structure": {"cell": {"a": 18.727, "b": 3.796, "c": 6.545, "beta": 95.52}, "sites": [["Cu", "4i", 0.0402, 0, 0.1664], ["Cu", "4i", 0.29, 0, 0.569], ["Pd", "4i", 0.3455, 0, 0.9677], ["Se", "4i", 0.0888, 0, 0.8378], ["Se", "4i", 0.2461, 0, 0.2147], ["Se", "4i", 0.4169, 0, 0.641]], "relaxed_in": "r²SCAN", "starting_structure": "a calculated one from the Alexandria database"}, "ground_state": {"method": "r²SCAN", "program": "our DFT code", "energy_above_hull_meV_per_atom": 72, "magnetic_order": "none"}, "run_times": {"this_property": ["Our DFT code, r²SCAN single point with Bader charges (12 atoms, 392 k-points): 42 s on 16 vCPUs (Intel Xeon)."]}}